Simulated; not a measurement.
{"series": "Core levels of the products of the adsorption of ClF3 on TiN(111)", "what_changes": "how the surface is ended", "about": "These values are gathered from the members' own records, and the series may have further members that aren't given here. A pair of members is compared in the methods that have both. The methods disagree on it if two put it in opposite orders, each by more than any stated margin, and it's otherwise too close to tell if one is within that margin. Signs are counted likewise. A percentage is null where the mean size is within the margin. Agreement between methods doesn't show that they're right.", "quantities": [{"quantity": "F 1s binding energy from the Fermi level, in eV", "methods_and_checks": ["Plane-wave PAW DFT in VASP 6.6.1, as the difference of total energies with and without a core hole, corrected on a surface for the hole's periodic images. Each functional takes the same structure, which r²SCAN+rVV10 in our DFT code relaxed, mostly from a learned potential's proposal. Each element's binding energies are tied to one measured line, so the functionals' agreement on their size shows little, and it's their changes between members that test them. The runs have a frozen core, and on our test molecules r²SCAN's 2p shifts of Al, Si, P and S were on average 6 to 7% larger than all-electron PySCF's, by up to 0.6 eV, and some metals' were off by as large a share or more. A small shift whose initial- and final-state parts nearly cancel can be off by a larger one. A member with unlike atoms of an element gives the sort that its note names. Unless the quantity names an element, that atom can be of another element from one member to the next, as the one that binds comes first. Outside metals each face has its own zero, its vacuum level, so a change of binding energy between faces includes that of their potentials, and spectra wouldn't show it as it stands. Members can differ in their site and coverage, and their own records have the known errors."], "members": [{"member": "TiN(111), with a full layer of NH in the places of the next N", "note": "1s of F, bonded to Ti of the surface; its sort is unchecked against measurements", "r²SCAN": 684.18, "RPBE": 684.05, "PBEsol": 684.12}, {"member": "TiN(111), with a full layer of O in the places of the next N, and H on one O in three", "note": "1s of F, bonded to Ti of the surface; the mean of 1 at 683.84 and 1 at 684.52 in r²SCAN; its sort is unchecked against measurements", "r²SCAN": 684.18, "RPBE": 684.1, "PBEsol": 684.17}], "agreement": {"margin": 0.1, "all methods": {"on_each_member's_sign": {"agree": 2, "disagree": 0}, "on_each_pair's_order": {"agree": 0, "disagree": 0, "too_close_to_tell": 1}}, "RPBE against r²SCAN": {"on_each_member's_sign": {"agree": 2, "disagree": 0}, "on_each_pair's_order": {"agree": 0, "disagree": 0, "too_close_to_tell": 1}, "mean_difference": -0.105, "mean_absolute_difference_as_percent_of_the_mean_size": 0.0, "mean_absolute_difference_in_changes_between_members_as_percent_of_their_mean_size": null}, "PBEsol against r²SCAN": {"on_each_member's_sign": {"agree": 2, "disagree": 0}, "on_each_pair's_order": {"agree": 0, "disagree": 0, "too_close_to_tell": 1}, "mean_difference": -0.035, "mean_absolute_difference_as_percent_of_the_mean_size": 0.0, "mean_absolute_difference_in_changes_between_members_as_percent_of_their_mean_size": null}}}, {"quantity": "shift from free ClF3's F bonded to Cl, in eV", "methods_and_checks": ["Plane-wave PAW DFT in VASP 6.6.1, as the difference of total energies with and without a core hole, corrected on a surface for the hole's periodic images. Each functional takes the same structure, which r²SCAN+rVV10 in our DFT code relaxed, mostly from a learned potential's proposal. Each element's binding energies are tied to one measured line, so the functionals' agreement on their size shows little, and it's their changes between members that test them. The runs have a frozen core, and on our test molecules r²SCAN's 2p shifts of Al, Si, P and S were on average 6 to 7% larger than all-electron PySCF's, by up to 0.6 eV, and some metals' were off by as large a share or more. A small shift whose initial- and final-state parts nearly cancel can be off by a larger one. A member with unlike atoms of an element gives the sort that its note names. Unless the quantity names an element, that atom can be of another element from one member to the next, as the one that binds comes first. Outside metals each face has its own zero, its vacuum level, so a change of binding energy between faces includes that of their potentials, and spectra wouldn't show it as it stands. Members can differ in their site and coverage, and their own records have the known errors."], "members": [{"member": "TiN(111), with a full layer of NH in the places of the next N", "note": "1s of F, bonded to Ti of the surface; counted from free ClF3's F bonded to Cl (the mean of 3 such atoms, at 693.16 eV in r²SCAN, which lie from 692.35 to 694.77); its sort is unchecked against measurements", "r²SCAN": -6.55, "RPBE": -6.55, "PBEsol": -6.51}, {"member": "TiN(111), with a full layer of O in the places of the next N, and H on one O in three", "note": "1s of F, bonded to Ti of the surface; the mean of 1 at -5.84 and 1 at -5.16 in r²SCAN; counted from free ClF3's F bonded to Cl (the mean of 3 such atoms, at 693.16 eV in r²SCAN, which lie from 692.35 to 694.77); its sort is unchecked against measurements", "r²SCAN": -5.5, "RPBE": -5.54, "PBEsol": -5.44}], "agreement": {"margin": 0.1, "all methods": {"on_each_member's_sign": {"agree": 2, "disagree": 0}, "on_each_pair's_order": {"agree": 1, "disagree": 0}}, "RPBE against r²SCAN": {"on_each_member's_sign": {"agree": 2, "disagree": 0}, "on_each_pair's_order": {"agree": 1, "disagree": 0}, "mean_difference": -0.02, "mean_absolute_difference_as_percent_of_the_mean_size": 0.3, "mean_absolute_difference_in_changes_between_members_as_percent_of_their_mean_size": 3.8}, "PBEsol against r²SCAN": {"on_each_member's_sign": {"agree": 2, "disagree": 0}, "on_each_pair's_order": {"agree": 1, "disagree": 0}, "mean_difference": 0.05, "mean_absolute_difference_as_percent_of_the_mean_size": 0.8, "mean_absolute_difference_in_changes_between_members_as_percent_of_their_mean_size": 1.9}}}, {"quantity": "Cl 2p3/2 binding energy from the Fermi level, in eV", "methods_and_checks": ["Plane-wave PAW DFT in VASP 6.6.1, as the difference of total energies with and without a core hole, corrected on a surface for the hole's periodic images. Each functional takes the same structure, which r²SCAN+rVV10 in our DFT code relaxed, mostly from a learned potential's proposal. Each element's binding energies are tied to one measured line, so the functionals' agreement on their size shows little, and it's their changes between members that test them. The runs have a frozen core, and on our test molecules r²SCAN's 2p shifts of Al, Si, P and S were on average 6 to 7% larger than all-electron PySCF's, by up to 0.6 eV, and some metals' were off by as large a share or more. A small shift whose initial- and final-state parts nearly cancel can be off by a larger one. A member with unlike atoms of an element gives the sort that its note names. Unless the quantity names an element, that atom can be of another element from one member to the next, as the one that binds comes first. Outside metals each face has its own zero, its vacuum level, so a change of binding energy between faces includes that of their potentials, and spectra wouldn't show it as it stands. Members can differ in their site and coverage, and their own records have the known errors."], "members": [{"member": "TiN(111), with a full layer of NH in the places of the next N", "note": "2p3/2 of Cl in ClF (which has no bond to the surface), bonded to F; its own record has a doubt; its sort is unchecked against measurements", "r²SCAN": 198.94, "RPBE": 198.92, "PBEsol": 198.96}, {"member": "TiN(111), with a full layer of O in the places of the next N, and H on one O in three", "note": "2p3/2 of Cl, bonded to Ti of the surface; its sort is unchecked against measurements", "r²SCAN": 197.81, "RPBE": 197.82, "PBEsol": 197.83}], "agreement": {"margin": 0.1, "all methods": {"on_each_member's_sign": {"agree": 2, "disagree": 0}, "on_each_pair's_order": {"agree": 1, "disagree": 0}}, "RPBE against r²SCAN": {"on_each_member's_sign": {"agree": 2, "disagree": 0}, "on_each_pair's_order": {"agree": 1, "disagree": 0}, "mean_difference": -0.005, "mean_absolute_difference_as_percent_of_the_mean_size": 0.0, "mean_absolute_difference_in_changes_between_members_as_percent_of_their_mean_size": 2.7}, "PBEsol against r²SCAN": {"on_each_member's_sign": {"agree": 2, "disagree": 0}, "on_each_pair's_order": {"agree": 1, "disagree": 0}, "mean_difference": 0.02, "mean_absolute_difference_as_percent_of_the_mean_size": 0.0, "mean_absolute_difference_in_changes_between_members_as_percent_of_their_mean_size": 0.0}}}, {"quantity": "shift from free ClF3's Cl bonded to 3 F, in eV", "methods_and_checks": ["Plane-wave PAW DFT in VASP 6.6.1, as the difference of total energies with and without a core hole, corrected on a surface for the hole's periodic images. Each functional takes the same structure, which r²SCAN+rVV10 in our DFT code relaxed, mostly from a learned potential's proposal. Each element's binding energies are tied to one measured line, so the functionals' agreement on their size shows little, and it's their changes between members that test them. The runs have a frozen core, and on our test molecules r²SCAN's 2p shifts of Al, Si, P and S were on average 6 to 7% larger than all-electron PySCF's, by up to 0.6 eV, and some metals' were off by as large a share or more. A small shift whose initial- and final-state parts nearly cancel can be off by a larger one. A member with unlike atoms of an element gives the sort that its note names. Unless the quantity names an element, that atom can be of another element from one member to the next, as the one that binds comes first. Outside metals each face has its own zero, its vacuum level, so a change of binding energy between faces includes that of their potentials, and spectra wouldn't show it as it stands. Members can differ in their site and coverage, and their own records have the known errors."], "members": [{"member": "TiN(111), with a full layer of NH in the places of the next N", "note": "2p3/2 of Cl in ClF (which has no bond to the surface), bonded to F; counted from free ClF3's Cl bonded to 3 F; its own record has a doubt; its sort is unchecked against measurements", "r²SCAN": -11.41, "RPBE": -11.19, "PBEsol": -11.07}, {"member": "TiN(111), with a full layer of O in the places of the next N, and H on one O in three", "note": "2p3/2 of Cl, bonded to Ti of the surface; counted from free ClF3's Cl bonded to 3 F; its sort is unchecked against measurements", "r²SCAN": -11.5, "RPBE": -11.32, "PBEsol": -11.19}], "agreement": {"margin": 0.1, "all methods": {"on_each_member's_sign": {"agree": 2, "disagree": 0}, "on_each_pair's_order": {"agree": 0, "disagree": 0, "too_close_to_tell": 1}}, "RPBE against r²SCAN": {"on_each_member's_sign": {"agree": 2, "disagree": 0}, "on_each_pair's_order": {"agree": 0, "disagree": 0, "too_close_to_tell": 1}, "mean_difference": 0.2, "mean_absolute_difference_as_percent_of_the_mean_size": 1.7, "mean_absolute_difference_in_changes_between_members_as_percent_of_their_mean_size": null}, "PBEsol against r²SCAN": {"on_each_member's_sign": {"agree": 2, "disagree": 0}, "on_each_pair's_order": {"agree": 0, "disagree": 0, "too_close_to_tell": 1}, "mean_difference": 0.325, "mean_absolute_difference_as_percent_of_the_mean_size": 2.8, "mean_absolute_difference_in_changes_between_members_as_percent_of_their_mean_size": null}}}, {"quantity": "shift from the substrate's own line, of a surface atom that the species has changed, in eV", "methods_and_checks": ["Plane-wave PAW DFT in VASP 6.6.1, as the difference of total energies with and without a core hole, corrected on a surface for the hole's periodic images. Each functional takes the same structure, which r²SCAN+rVV10 in our DFT code relaxed, mostly from a learned potential's proposal. Each element's binding energies are tied to one measured line, so the functionals' agreement on their size shows little, and it's their changes between members that test them. The runs have a frozen core, and on our test molecules r²SCAN's 2p shifts of Al, Si, P and S were on average 6 to 7% larger than all-electron PySCF's, by up to 0.6 eV, and some metals' were off by as large a share or more. A small shift whose initial- and final-state parts nearly cancel can be off by a larger one. A member with unlike atoms of an element gives the sort that its note names. Unless the quantity names an element, that atom can be of another element from one member to the next, as the one that binds comes first. Outside metals each face has its own zero, its vacuum level, so a change of binding energy between faces includes that of their potentials, and spectra wouldn't show it as it stands. Members can differ in their site and coverage, and their own records have the known errors."], "members": [{"member": "TiN(111), with a full layer of NH in the places of the next N", "note": "2p3/2 of surface Ti bonded to 3 N, and to 2 F of the species; its sort is unchecked against measurements", "r²SCAN": 1.45, "RPBE": 1.25, "PBEsol": 1.19}, {"member": "TiN(111), with a full layer of O in the places of the next N, and H on one O in three", "note": "2p3/2 of surface Ti bonded to 3 O, and to 2 F and Cl of the species; its sort is unchecked against measurements", "r²SCAN": 2.03, "RPBE": 1.82, "PBEsol": 1.78}], "agreement": {"margin": 0.1, "all methods": {"on_each_member's_sign": {"agree": 2, "disagree": 0}, "on_each_pair's_order": {"agree": 1, "disagree": 0}}, "RPBE against r²SCAN": {"on_each_member's_sign": {"agree": 2, "disagree": 0}, "on_each_pair's_order": {"agree": 1, "disagree": 0}, "mean_difference": -0.205, "mean_absolute_difference_as_percent_of_the_mean_size": 11.8, "mean_absolute_difference_in_changes_between_members_as_percent_of_their_mean_size": 1.7}, "PBEsol against r²SCAN": {"on_each_member's_sign": {"agree": 2, "disagree": 0}, "on_each_pair's_order": {"agree": 1, "disagree": 0}, "mean_difference": -0.255, "mean_absolute_difference_as_percent_of_the_mean_size": 14.7, "mean_absolute_difference_in_changes_between_members_as_percent_of_their_mean_size": 1.7}}}]}